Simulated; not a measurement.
{"formula": "WSe2", "space_group": "P6_3/mmc", "property": "a calculation that gave no result", "of": {"calculation": "the study of a defect in HSE06", "settings": {"put": "Re", "on": "W"}}, "method": {"name": "the study of a defect in HSE06, for the crystal as relaxed in r²SCAN+rVV10", "program": "VASP 6.6.1"}, "notes": ["The remaining notes are on the crystal's structure and ground state.", "The gap in r²SCAN+rVV10 is typically 20 to 30% too narrow, by our tests."], "structure": {"cell": {"a": 3.3, "c": 13.15}, "sites": [["W", "2c", "1/3", "2/3", 0.25], ["Se", "4f", "1/3", "2/3", 0.6233]], "relaxed_in": "r²SCAN+rVV10", "starting_structure": "a measured one from the Crystallography Open Database"}, "ground_state": {"method": "r²SCAN+rVV10", "program": "our DFT code", "energy_above_hull_meV_per_atom": 0, "magnetic_order": "none"}, "notes_on_the_results": {"notes": ["Not enough of the hybrid's runs finished soundly to give an energy."]}, "run_times": {"this_calculation": ["Our DFT code, r²SCAN single point, 2 runs (6 atoms): 3 s (98 k-points) and 3 s (363 k-points) on 4 vCPUs (AMD EPYC).", "Our DFT code, r²SCAN single point with band energies, 3 runs (6 atoms): from 4 s (98 k-points, bands at 27 k-points) to 5 s (98 k-points, bands at 70 k-points) on 4 vCPUs (AMD EPYC), summing to 13 s.", "Our DFT code, HSE06 single point with band energies (6 atoms, 128 k-points, bands at 2 k-points): 26 s on 16 vCPUs (AMD EPYC).", "Our DFT code, r²SCAN DFPT Γ-point phonons, permittivity and Born charges with their ground state (6 atoms, 128 k-points, 128-point k-mesh for the field's response in a reduced basis): 2.9 min on 4 vCPUs (AMD EPYC).", "pydefect, finite-size charge corrections, 21 runs: 2 to 5 s each on 4 vCPUs (AMD EPYC), summing to 61 s."]}}